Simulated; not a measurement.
{"formula": "AgHf2(PO4)3", "space_group": "R-3c", "property": "electronic permittivity and Born charges", "method": {"name": "HSE06 perturbation theory, with the ions held, on the structure from r²SCAN", "program": "dft", "known_error": "In our tests of HSE06 on 19 crystals without moments, the electronic permittivity was typically 2% from the measured one, and at worst 35% too low."}, "notes": ["The indices and the reflectance, at normal incidence, hold well below the gap and above the vibrations, and the polarisability is by Clausius and Mossotti's relation. A single permittivity is a mean over directions, and the single index and the reflectance follow from the mean electronic permittivity. The principal indices are listed lowest first, and the birefringence is their spread.", "Tensors have x along a and y in the plane of a and b, and a Born tensor is that of the atom at its site's listed position, with a row for each direction of the field. An element's sites are numbered in the structure's order.", "The structure's stability wasn't tested in HSE06.", "The values leave out spin–orbit coupling.", "The remaining notes are on the crystal's structure and ground state.", "r²SCAN puts Cu's and Ag's filled d levels too high, so such a compound's gap is typically 0.8 to 1.5 eV too narrow, and can close."], "structure": {"cell": {"a": 8.83, "c": 22.731}, "sites": [["Ag", "6b", 0, 0, 0], ["Hf", "12c", 0, 0, 0.1451], ["P", "18e", 0.2895, 0, 0.25], ["O", "36f", 0.0177, 0.2, 0.195], ["O", "36f", 0.0247, 0.195, 0.9121]], "relaxed_in": "r²SCAN", "starting_structure": "a calculated one from the Materials Cloud three-dimensional crystals database, as copied in the data set Massive Atomic Diversity"}, "values": {"electronic_permittivity": 2.81, "refractive_index": 1.68, "principal_refractive_indices": [1.666, 1.666, 1.697], "birefringence": 0.031, "reflectance_below_the_gap": 0.064, "electronic_polarisability_Å3_per_formula_unit": 23.0, "electronic_permittivity_tensor": [[2.77, 0, 0], [0, 2.77, 0], [0, 0, 2.88]], "born_charges_e": [{"site": "Ag", "mean": 1.38, "tensor": [[1.22, 0.03, 0], [-0.03, 1.22, 0], [0, 0, 1.7]]}, {"site": "Hf", "mean": 5.44, "tensor": [[5.29, -0.07, 0], [0.07, 5.29, 0], [0, 0, 5.75]]}, {"site": "P", "mean": 4.22, "tensor": [[4.59, 0, 0], [0, 4.23, -0.2], [0, -0.54, 3.84]]}, {"site": "O1", "mean": -2.04, "tensor": [[-1.5, 0.67, 0.67], [0.67, -2.24, -1.15], [0.63, -1.17, -2.37]]}, {"site": "O2", "mean": -2.12, "tensor": [[-1.44, 0.84, 0.29], [0.89, -3.15, -0.62], [0.35, -0.71, -1.75]]}]}, "ground_state": {"method": "r²SCAN", "program": "dft", "energy_above_hull_meV_per_atom": 0, "magnetic_order": "none"}, "run_times": {"this_property": ["HSE06 single point (36 atoms, 9 k-points): 26 s on 16 vCPUs (AMD EPYC).", "HSE06 DFPT permittivity and Born charges with their ground state (36 atoms, 9 k-points): 4.8 min on 32 vCPUs (AMD EPYC).", "Together these used 2.7 vCPU-hours."]}}